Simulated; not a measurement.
{"formula": "BaSrPd2Tl4", "space_group": "Amm2", "property": "optical response and colour of a metal", "method": {"name": "r²SCAN", "program": "dft", "known_error": "In our tests on 21 metals, its reflectance near 633 nm missed the measured one by 4 percentage points in the median, but by 19 to 28 in copper, TiN and AuAl₂, and in an earlier test by 38 in VN."}, "notes": ["The spectrum is that of independent particles, without local fields or spin–orbit coupling. The free electrons' damping isn't calculated, but taken as 0.1 eV. The transitions between bands are smeared by 0.1 eV, and their lifetimes, which would smooth peaks and dips, are left out.", "A reflectance is a flat surface's at normal incidence, and the colour is that of its mirror reflection in daylight. They and ε are means over polarisations. The film is free-standing and has that mean ε, and the sunlight is AM1.5G. The sphere is far smaller than the wavelength, and a value for a range is a mean over photon energy. The dip is the lowest clear local minimum from 390 to 750 nm, and its place is only rough.", "The lowest plasmon is taken as the first energy at which ε₁ rises through zero with an ε₂ under 2, or under 5 if that zero is sharp. The strongest peak of energy loss can lie far higher. Over 8 eV ε₁ often grazes zero, so the plasmon can be many eV wide, and another zero could have counted. Its energy hasn't been tested against measurement."], "values": {"unscreened_plasma_energy_of_free_electrons_eV": 4.01, "least_unscreened_plasma_energy_over_polarisations_eV": 3.78, "polarisation_of_plasmon_and_onset": "along b", "lowest_plasmon_eV": 10.26, "interband_onset_eV": null, "reflectance_percent": {"450 nm": 54, "550 nm": 55, "633 nm": 53, "650 nm": 53}, "permittivity_at_633_nm": {"ε1": -1.6, "ε2": 17}, "dip_in_reflectance": {"wavelength_nm": 670, "reflectance_percent": 52}, "interband_ε2": {"0.5 eV": 60, "0.75 eV": 41, "1 eV": 38, "1.25 eV": 26, "1.5 eV": 17, "2 eV": 17, "3 eV": 12, "5 eV": 3.8}, "plasmonic_quality_−ε1/ε2_at_633_nm": 0.09, "colour_CIELAB": {"L*": 79, "a*": -1, "b*": 0, "C*": 1}, "sunlight_absorbed_by_an_opaque_piece_percent": 39, "daylight_through_a_10_nm_film_percent": 27, "width_of_hyperbolic_range_eV": 0.0, "absorption_of_a_small_sphere_in_water_um2_per_um3": {"400 to 700 nm": 18, "700 to 1350 nm": 6.3}, "mean_interband_ε2_from_800_to_2500_nm": 34}, "structure": {"cell": {"a": 8.3, "b": 4.586, "c": 11.282}, "sites": [["Ba", "2a", 0, 0, 0], ["Sr", "2b", 0.5, 0, 0.1225], ["Pd", "2a", 0, 0, 0.2796], ["Pd", "2b", 0.5, 0, 0.8418], ["Tl", "4c", 0.2023, 0, 0.7119], ["Tl", "4c", 0.3069, 0, 0.4094]], "relaxed_in": "r²SCAN", "starting_structure": "a calculated one from the Open Quantum Materials Database"}, "ground_state": {"method": "r²SCAN", "program": "dft", "energy_above_hull_meV_per_atom": 3, "magnetic_order": "none"}, "notes_on_the_results": {"notes": ["The free electrons' plasma energy is 4.01 eV (3.8 along a, 4.2 along b and 4.0 along c). The plasmon is given for light polarised along b, where the crystal conducts best. That polarisation's ε₁ first rises through zero at 0.78 eV, but with an ε₂ of 32 that is too damped to count as a plasmon. The lowest zero that is sharp, or has little loss, is the plasmon at 10.26 eV.", "For light polarised along b, the ε₂ of the transitions between bands is already over 1 at 0.3 eV, the lowest energy that is looked at, so no onset is given. A clear window, in which it stays under 1 just above the plasmon, is looked for only where the plasmon lies under 5 eV.", "At 633 nm, depending on the polarisation, it reflects 50% along a, 52% along b and 56% along c, a contrast of 6 points.", "The absorption of a small sphere of it in water has no strong, clear peak between 0.5 and 5 eV, but rises to 106 μm² per μm³ by 5 eV. The sphere's plasmon needs ε₁ near −3.5 and a small ε₂.", "From 0.79 eV to 1.05 eV, ε₁ is negative for one polarisation and positive for another. But to count as hyperbolic it has to be larger in size than ε₂ in both, and no such range is 0.05 eV wide. Within that stretch it comes nearest at 0.92 eV, where ε is −36 + 41i along a, 4.8 + 37i along b and −12 + 47i along c."]}, "run_times": {"this_property": ["r²SCAN single point with independent-particle optics (8 atoms, 288 k-points, 144-point k-mesh for the optics, 136 bands, k·p interpolation between the k-points): 3.0 min on 4 vCPUs (Intel Xeon)."]}}